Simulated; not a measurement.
{"material": "amorphous GaLaO₃ on 4H-SiC", "family": "amorphous insulators on GaN and silicon carbide", "design": {"channel": "4H-SiC", "host": "La", "guest": "Ga", "share": 0.5, "nitrogen": 0}, "what": "one cell of amorphous GaLaO₃", "formula": "Ga21La21O63", "method": "Quenched from the melt with the learned potential PET-MAD, which also gave the vibrations, and relaxed with its cell in r²SCAN (our DFT code). The gap with vibrations is from one snapshot, so its difference from the gap at rest is noisy. A gap is at Γ. It passes over one filled level for every 20 anions, and up to as many empty ones that are spread over fewer than ten atoms. The optical permittivity is from r²SCAN in VASP.", "check_against_measurements": {"summary": "Barriers for holes were compared with 18 photoemission values from three groups, mostly of simple oxides on GaN. A change of insulator within one group's values was 0.63 eV off, against 1.03 eV for predicting no change, but among the metal oxides alone it was hardly better than predicting no change. Barriers for electrons failed the same check (1.6 eV off, no better than no change), and oxynitrides, the interface's own dipole and the other properties are unchecked.", "properties": {"barrier for holes": {"bar": "missed, with an error in a change of 0.63 eV, where 0.5 was allowed and predicting no change gives 1.03", "least_change_taken_as_resolved": "0.65 eV"}}, "failed": {"barrier for electrons": "an error in a change of 1.63 eV, against a bar of 0.50 and 1.60 for predicting no change"}}, "known_limit": "Against 12 measured cases on GaN and SiC, ten of this method's conduction edges were within about 0.8 eV, as often high as low. MgO's was about 3 eV too low, and that of an oxide of Al and Ti 1.5 eV too high. So a change in the barrier for electrons between insulators was no better than predicting none.", "caveats": ["By our own rule, a cell is partly crystallised if its cations' strongest Bragg peak is over half a perfect crystal's. Glassy ones have 0.15 to 0.4 of it, and some lie between.", "The hybrid's gaps of these glasses can miss those of real films by about 2 eV either way. Silica's is 9.9 eV against a measured 8.9 (Afanas'ev and Stesmans, 2000), and MgO's barriers on GaN are 2.3 eV for holes and 0.1 for electrons, against a measured 1.2 and 2.8 (Supardan and colleagues, 2019)."], "quench_ps": 14.4, "partly_crystallised": false, "density_g_cm3": 5.635, "optical_permittivity_zz": 3.76, "gap_ev": {"r2scan": 3.654, "hse06": 4.672, "dielectric_dependent_pbe0": 5.559, "dielectric_dependent_pbe0_with_vibrations": 5.366}, "cations": {"Ga": {"anions_around": 4.238, "median_bond_angstrom": 1.868}, "La": {"anions_around": 7.095, "median_bond_angstrom": 2.524}}, "largest_force_left_ev_angstrom": 0.056, "structure_from_learned_potential": {"lattice_angstrom": [[11.668, 0.0, 0.0], [0.0, 11.668, 0.0], [0.0, 0.0, 11.668]], "sites_fractional": [["Ga", 0.9969, 0.7012, 0.1135], ["O", 0.3839, 0.6651, 0.1974], ["O", 0.0903, 0.8336, 0.1046], ["Ga", 0.9534, 0.0114, 0.5552], ["La", 0.9309, 0.7382, 0.4377], ["O", 0.0283, 0.4561, 0.2663], ["O", 0.4528, 0.2372, 0.8626], ["La", 0.4237, 0.0689, 0.5679], ["O", 0.8631, 0.8195, 0.082], ["O", 0.8616, 0.4659, 0.8116], ["O", 0.2392, 0.9791, 0.4919], ["O", 0.0119, 0.9333, 0.6959], ["O", 0.5208, 0.4748, 0.4694], ["O", 0.0713, 0.4208, 0.9522], ["La", 0.5014, 0.492, 0.2194], ["Ga", 0.3939, 0.036, 0.0891], ["La", 0.1681, 0.971, 0.8427], ["O", 0.4139, 0.5917, 0.6743], ["Ga", 0.8115, 0.3263, 0.767], ["La", 0.8233, 0.4896, 0.2532], ["O", 0.0336, 0.419, 0.5781], ["Ga", 0.251, 0.2689, 0.0513], ["Ga", 0.065, 0.4606, 0.1092], ["La", 0.4799, 0.9379, 0.8347], ["O", 0.672, 0.299, 0.8406], ["O", 0.4498, 0.8805, 0.6383], ["O", 0.9102, 0.6831, 0.2469], ["La", 0.6863, 0.717, 0.9528], ["O", 0.6433, 0.8533, 0.1304], ["O", 0.1204, 0.2986, 0.1343], ["O", 0.6797, 0.8678, 0.8345], ["O", 0.2805, 0.2177, 0.5577], ["Ga", 0.3049, 0.2181, 0.8103], ["Ga", 0.6636, 0.0025, 0.0894], ["O", 0.0035, 0.0588, 0.1763], ["La", 0.9982, 0.2365, 0.2932], ["O", 0.4159, 0.9661, 0.2304], ["O", 0.547, 0.9676, 0.4257], ["O", 0.5305, 0.0463, 0.0117], ["La", 0.3457, 0.3977, 0.5662], ["Ga", 0.2134, 0.4627, 0.8777], ["O", 0.3277, 0.3949, 0.313], ["Ga", 0.3254, 0.2387, 0.2977], ["Ga", 0.8952, 0.4083, 0.5159], ["La", 0.7579, 0.5892, 0.6745], ["La", 0.9849, 0.211, 0.9886], ["O", 0.8348, 0.7757, 0.6162], ["Ga", 0.1742, 0.1276, 0.4951], ["O", 0.5152, 0.2698, 0.6183], ["O", 0.8977, 0.2053, 0.8112], ["La", 0.666, 0.8848, 0.569], ["La", 0.679, 0.2631, 0.0793], ["Ga", 0.3813, 0.6892, 0.7946], ["Ga", 0.4952, 0.6177, 0.5372], ["O", 0.1973, 0.1808, 0.9266], ["O", 0.7743, 0.0806, 0.0101], ["O", 0.3068, 0.9434, 0.9976], ["O", 0.1551, 0.7573, 0.371], ["O", 0.2683, 0.8027, 0.7811], ["O", 0.6491, 0.3714, 0.2657], ["O", 0.1105, 0.5539, 0.7871], ["O", 0.8476, 0.3208, 0.3933], ["O", 0.8421, 0.5498, 0.4639], ["O", 0.2238, 0.5575, 0.5272], ["O", 0.8074, 0.0276, 0.6022], ["O", 0.6337, 0.5801, 0.8268], ["O", 0.3133, 0.0722, 0.7487], ["O", 0.9348, 0.5721, 0.0402], ["La", 0.2143, 0.5765, 0.3207], ["O", 0.4579, 0.1892, 0.3743], ["O", 0.6253, 0.6907, 0.5674], ["La", 0.5245, 0.7922, 0.3002], ["La", 0.1441, 0.9398, 0.2989], ["O", 0.5662, 0.4261, 0.0507], ["O", 0.3113, 0.3994, 0.9989], ["La", 0.4898, 0.4454, 0.8774], ["O", 0.2783, 0.3679, 0.7621], ["O", 0.0615, 0.7036, 0.6073], ["O", 0.9107, 0.6949, 0.8293], ["O", 0.1928, 0.1591, 0.3357], ["O", 0.4725, 0.7506, 0.9136], ["O", 0.5989, 0.0648, 0.7206], ["O", 0.1427, 0.6061, 0.1225], ["Ga", 0.7678, 0.7698, 0.2134], ["Ga", 0.5693, 0.2132, 0.7569], ["O", 0.667, 0.6363, 0.2021], ["O", 0.773, 0.3677, 0.6165], ["La", 0.2915, 0.7321, 0.0399], ["O", 0.6439, 0.1045, 0.2151], ["Ga", 0.974, 0.5475, 0.881], ["O", 0.3482, 0.1831, 0.1434], ["Ga", 0.1015, 0.5487, 0.6291], ["Ga", 0.524, 0.0634, 0.3046], ["La", 0.2644, 0.7848, 0.5615], ["Ga", 0.9663, 0.9421, 0.0764], ["O", 0.0229, 0.147, 0.513], ["O", 0.4043, 0.7006, 0.4369], ["O", 0.3186, 0.586, 0.8987], ["O", 0.9913, 0.9302, 0.4242], ["Ga", 0.9644, 0.7796, 0.7085], ["O", 0.7358, 0.814, 0.3624], ["O", 0.9909, 0.0044, 0.934], ["La", 0.8126, 0.019, 0.8088], ["La", 0.6422, 0.3102, 0.4565], ["O", 0.8678, 0.3109, 0.126]]}, "structure_after_r2scan": {"lattice_angstrom": [[11.658, -0.145, 0.127], [-0.145, 11.699, -0.006], [0.127, -0.006, 11.647]], "sites_fractional": [["Ga", 0.9994, 0.6989, 0.1136], ["O", 0.3847, 0.6665, 0.1955], ["O", 0.0927, 0.8324, 0.0981], ["Ga", 0.957, 0.0077, 0.5546], ["La", 0.9353, 0.7368, 0.4398], ["O", 0.0318, 0.4547, 0.2682], ["O", 0.4461, 0.2399, 0.8618], ["La", 0.4257, 0.0711, 0.5685], ["O", 0.8637, 0.8177, 0.084], ["O", 0.861, 0.4681, 0.8111], ["O", 0.2434, 0.9784, 0.4891], ["O", 0.0156, 0.9331, 0.6943], ["O", 0.5224, 0.4762, 0.468], ["O", 0.0651, 0.4183, 0.9525], ["La", 0.5062, 0.4964, 0.2296], ["Ga", 0.3942, 0.039, 0.0853], ["La", 0.1689, 0.9658, 0.8451], ["O", 0.4143, 0.5892, 0.6738], ["Ga", 0.8094, 0.3285, 0.7694], ["La", 0.8293, 0.4887, 0.2535], ["O", 0.0319, 0.4184, 0.5813], ["Ga", 0.248, 0.2639, 0.0507], ["Ga", 0.0668, 0.4547, 0.1094], ["La", 0.4824, 0.9359, 0.8335], ["O", 0.6678, 0.3027, 0.8449], ["O", 0.4546, 0.8827, 0.6354], ["O", 0.9128, 0.6853, 0.2495], ["La", 0.687, 0.7185, 0.9587], ["O", 0.6453, 0.8596, 0.1325], ["O", 0.1175, 0.2954, 0.1348], ["O", 0.6808, 0.8748, 0.8491], ["O", 0.2813, 0.2171, 0.5558], ["Ga", 0.3001, 0.217, 0.8079], ["Ga", 0.6649, 0.0072, 0.0856], ["O", 0.0041, 0.0551, 0.1765], ["La", 0.9964, 0.2287, 0.2942], ["O", 0.4089, 0.9689, 0.2281], ["O", 0.545, 0.9712, 0.4204], ["O", 0.5331, 0.0505, 0.0087], ["La", 0.3438, 0.3986, 0.5651], ["Ga", 0.2086, 0.4596, 0.8766], ["O", 0.3264, 0.3952, 0.3167], ["Ga", 0.3257, 0.24, 0.2969], ["Ga", 0.8959, 0.407, 0.5167], ["La", 0.7581, 0.5886, 0.6782], ["La", 0.9798, 0.2072, 0.988], ["O", 0.8366, 0.7758, 0.6185], ["Ga", 0.1766, 0.1239, 0.4942], ["O", 0.5143, 0.2703, 0.6201], ["O", 0.8947, 0.2095, 0.8109], ["La", 0.6681, 0.8821, 0.5563], ["La", 0.6769, 0.2688, 0.0799], ["Ga", 0.3791, 0.6866, 0.7925], ["Ga", 0.4989, 0.6185, 0.5376], ["O", 0.1933, 0.1755, 0.9272], ["O", 0.7779, 0.0889, 0.0091], ["O", 0.3096, 0.9427, 0.9952], ["O", 0.1594, 0.7568, 0.369], ["O", 0.2692, 0.7988, 0.778], ["O", 0.6529, 0.3753, 0.2672], ["O", 0.1096, 0.5545, 0.7889], ["O", 0.8487, 0.3173, 0.3956], ["O", 0.8453, 0.5474, 0.4636], ["O", 0.2239, 0.5577, 0.5265], ["O", 0.8094, 0.0226, 0.5994], ["O", 0.6344, 0.5804, 0.8334], ["O", 0.3121, 0.0712, 0.7475], ["O", 0.9318, 0.5717, 0.043], ["La", 0.2121, 0.5735, 0.3197], ["O", 0.4575, 0.1928, 0.3717], ["O", 0.6294, 0.6884, 0.5736], ["La", 0.5195, 0.7982, 0.2925], ["La", 0.1501, 0.9389, 0.2952], ["O", 0.5584, 0.4262, 0.0573], ["O", 0.303, 0.3973, 0.9967], ["La", 0.4853, 0.4458, 0.8836], ["O", 0.2715, 0.365, 0.7602], ["O", 0.0616, 0.7017, 0.6087], ["O", 0.9092, 0.695, 0.8315], ["O", 0.193, 0.1566, 0.334], ["O", 0.4705, 0.7484, 0.9106], ["O", 0.6003, 0.0689, 0.7221], ["O", 0.1418, 0.6041, 0.1203], ["Ga", 0.7702, 0.7716, 0.2161], ["Ga", 0.567, 0.2154, 0.7597], ["O", 0.6682, 0.6409, 0.1983], ["O", 0.7706, 0.3685, 0.6189], ["La", 0.2926, 0.7303, 0.0388], ["O", 0.6413, 0.1082, 0.2118], ["Ga", 0.9718, 0.5478, 0.884], ["O", 0.3478, 0.1842, 0.1413], ["Ga", 0.1011, 0.5483, 0.6311], ["Ga", 0.519, 0.0666, 0.3014], ["La", 0.2671, 0.7846, 0.5588], ["Ga", 0.9694, 0.9392, 0.0753], ["O", 0.0254, 0.1451, 0.513], ["O", 0.4124, 0.7005, 0.4373], ["O", 0.3153, 0.5834, 0.8976], ["O", 0.9954, 0.9288, 0.422], ["Ga", 0.9648, 0.78, 0.7096], ["O", 0.7371, 0.8158, 0.3645], ["O", 0.9889, 0.0014, 0.9318], ["La", 0.8112, 0.0215, 0.8053], ["La", 0.6415, 0.3137, 0.4585], ["O", 0.8679, 0.314, 0.1266]]}, "run_times": ["r²SCAN and HSE06 on the channel's crystal in our DFT code (8 atoms): 8 s on 16 vCPUs (Intel Xeon).", "melt, quench and vibrations of the glass with PET-MAD, 6 runs (105 atoms): 1,977 to 2,139 s each on 4 vCPUs (AMD EPYC).", "r²SCAN relaxation of the glass in our DFT code, 6 runs (105 atoms): 121 to 1,697 s each on 16 vCPUs (AMD EPYC).", "levels of the glass in our DFT code, once with HSE06 and twice with dielectric-dependent PBE0, 6 runs (105 atoms): 342 to 593 s each on 16 vCPUs (AMD EPYC, Intel Xeon).", "melt and quench of the insulator on the channel with PET-MAD, 10 runs (275 atoms): 693 to 1,661 s each on 16 vCPUs (AMD EPYC, Intel Xeon).", "r²SCAN relaxation of the stack in our DFT code, 10 runs (371 atoms): 341 to 852 s each on 16 vCPUs (AMD EPYC, Intel Xeon)."]}